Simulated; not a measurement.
{"material": "amorphous SiO₂/largely crystalline HfO₂ with an oxide layer of 75% Nb and 25% Lu", "family": "dipole layers between amorphous silica and largely crystalline hafnia", "design": {"dopant": "Lu", "codopant": "Nb", "share": 75}, "added_cations_1e14_per_cm2": {"Lu": 1.81, "Nb": 5.44}, "method": "Learned potentials made this structure. NEP89 quenched the two films, and PET-MAD relaxed them, and then, with every mass set to 25 u, melted the middle of the stack at 5000 K, held it at 3200 K for 4.5 ps, cooled it to 1400 K in 9 ps and then to 100 K, and relaxed it. r²SCAN at 500 eV (PAW, Γ point, dipole correction) then relaxed it for up to 12 steps, towards 0.12 eV/Å. Atoms tagged 0 stayed where the potentials put them, and those tagged 2 moved as one body. The undoped stacks' and crystalline oxides' values were calculated beforehand in the DFT code, with the same PAW files. A threshold shift is the vacuum step of a blank, which is the same stack with a layer of HfO₂, less this stack's.", "check_against_measurements": "This method missed its check: for six elements, differences between mean shifts were 0.32 V off, where 0.25 was allowed and predicting no change gives 0.44. That supports a large change's direction, and not its size. The other quantities are unchecked. No measured shift was compared for Lu. No measured shift was compared for Nb.", "limits": "There is no silicon channel, gate metal or fixed charge, and the layer was put at the interface by hand. The potentials have no explicit long-range electrostatics. PET-MAD's energies favour large dipoles more than r²SCAN's do, so it probably exaggerates differences between layers. The slab's free faces can set its gap. The melt's height is fixed by an assumed volume for each oxide, which the added thickness mostly repeats.", "note": "This is one small glass. Its step scatters from glass to glass by 0.6 to 1.2 V, depending on the layer, so only the mean of many is a prediction. A state's shares are as the DFT code divides it among the atoms, and another division would give other shares.", "zero_of_the_shifts": "The blank only adds HfO₂ to HfO₂, which should shift nothing, yet its vacuum step lies 0.26 ± 0.05 V from that of the stack with no layer, for an unknown cause. So the zero of these shifts is unsure by about that much, and those from the blank were mostly more negative than the measured ones. This layer's mean shift is negative from the blank and positive from the stack with no layer, so the calculation doesn't show which way it moves a threshold.", "threshold_shift_of_all_cells_V": {"mean": -0.07, "standard_error": 0.066, "cells": 128, "mean_from_the_stack_with_no_layer": 0.194}, "r2SCAN": {"vacuum_step_hafnia_less_silica_eV": -1.166, "slab_gap_eV": 3.193, "highest_filled_state_shares": {"O": 0.92, "Si": 0.02, "Hf": 0.0, "Nb": 0.01, "Lu": 0.05}, "lowest_empty_state_shares": {"O": 0.31, "Si": 0.0, "Hf": 0.04, "Nb": 0.65, "Lu": 0.0}, "threshold_shift_V": 0.198, "largest_force_left_eV_per_angstrom": 0.06, "dopants": {"Lu": {"effective_coordination_number": 4.88, "oxygen_bond_angstrom": 2.191, "share_of_its_oxygens_on_Si": 0.2, "share_of_its_oxygens_on_Hf": 0.5}, "Nb": {"effective_coordination_number": 4.53, "oxygen_bond_angstrom": 1.902, "share_of_its_oxygens_on_Si": 0.17, "share_of_its_oxygens_on_Hf": 0.5}}, "Si_O_Si_bridges": 45, "oxygens_on_one_Si": 6, "O_O_bonds": 0}, "structure_from_the_learned_potentials": {"cell_angstrom": [10.5, 10.5, 30.0], "elements": "O O O Si O O Si O O Si Si Si O O Si Si O Si O Si O Si Si Si O O Si O Si O O O Si Si O O Si O O Si O O Si O O O O O O O O O O Si O Si Si O O Si O O O O O O O O Si O O O O Hf Hf O O O O O O O O Hf Hf O O Hf O O O Hf O O O O Hf Hf O O O O Hf O Hf O O O Hf O Hf Hf O O O O O Hf Hf Hf O O O Hf Hf O O Hf O Hf O O O Hf O Hf O O O O Hf O Hf O O Nb O O Nb Nb O Lu O O Lu O O O O O O O O Nb O O O Nb O Nb", "tags": "01101111001111000100001000001101110101111011110100001100111001111000101021211221222121121211111111222211122221221211122112212211122222112112221111111111111111111111111111", "positions_angstrom": [[9.99, 1.163, 5.575], [6.788, 0.176, 11.364], [2.789, 8.489, 13.351], [6.334, 0.602, 7.365], [10.436, 7.951, 9.43], [7.608, 5.409, 12.611], [8.02, 3.862, 12.117], [0.716, 9.136, 11.56], [8.33, 4.993, 8.068], [7.31, 4.896, 9.332], [10.366, 1.624, 9.412], [3.634, 7.733, 9.569], [8.716, 9.375, 10.49], [0.493, 2.859, 10.207], [10.016, 8.405, 7.956], [2.273, 7.023, 7.185], [2.165, 5.665, 6.287], [7.789, 6.712, 11.628], [5.89, 4.426, 8.651], [10.462, 2.546, 6.364], [2.137, 4.033, 8.357], [7.879, 7.685, 6.142], [2.989, 2.012, 11.84], [8.198, 4.75, 6.451], [9.816, 9.944, 7.455], [5.176, 10.099, 6.813], [4.969, 8.501, 7.035], [7.59, 0.715, 6.347], [5.54, 2.575, 13.62], [7.278, 6.317, 10.129], [8.616, 7.689, 7.58], [5.652, 1.3, 14.646], [0.752, 3.925, 12.477], [9.941, 8.407, 10.872], [2.608, 6.528, 8.71], [7.777, 3.852, 10.494], [9.007, 10.452, 6.13], [1.691, 2.589, 12.658], [3.097, 2.857, 10.442], [7.81, 0.148, 10.112], [2.666, 0.447, 11.529], [3.49, 7.952, 6.591], [4.257, 7.934, 12.753], [9.372, 7.14, 11.694], [8.861, 1.366, 9.936], [5.061, 3.893, 14.363], [8.546, 9.016, 5.378], [9.615, 3.654, 12.419], [6.987, 0.029, 8.73], [0.841, 7.789, 7.234], [8.214, 6.169, 5.608], [1.482, 3.083, 6.004], [4.054, 7.426, 11.138], [6.632, 9.533, 12.521], [6.249, 7.796, 6.297], [5.566, 3.624, 7.252], [1.838, 3.753, 9.938], [6.982, 7.997, 12.105], [0.818, 0.337, 9.606], [2.477, 4.132, 6.772], [10.492, 2.224, 7.947], [6.995, 2.836, 12.829], [5.06, 9.372, 12.811], [2.68, 9.048, 9.678], [4.411, 2.119, 12.542], [5.664, 2.043, 7.565], [4.088, 3.887, 6.624], [4.992, 8.235, 8.624], [1.762, 9.991, 10.614], [6.736, 4.058, 6.204], [1.44, 4.781, 11.202], [9.41, 3.754, 6.021], [3.582, 0.41, 22.608], [9.122, 0.366, 20.449], [2.17, 5.667, 23.093], [1.872, 6.825, 15.318], [2.44, 9.207, 21.007], [8.79, 2.168, 24.572], [8.792, 9.164, 24.574], [10.285, 9.09, 14.323], [1.055, 0.417, 22.808], [6.306, 3.918, 22.808], [0.733, 9.168, 24.62], [5.915, 5.904, 18.532], [10.086, 0.416, 24.2], [7.606, 8.46, 15.985], [10.065, 6.789, 18.676], [2.171, 9.167, 23.093], [2.274, 0.381, 18.954], [8.791, 5.668, 24.575], [8.128, 3.259, 18.589], [9.013, 3.885, 20.472], [7.653, 2.252, 20.934], [10.207, 2.131, 20.8], [7.759, 5.58, 20.802], [5.109, 0.369, 18.841], [3.613, 7.586, 20.473], [6.386, 2.089, 19.256], [8.834, 7.411, 22.615], [3.541, 9.164, 24.566], [8.834, 0.412, 22.617], [0.732, 2.168, 24.621], [0.822, 9.439, 18.443], [4.964, 9.218, 20.87], [8.708, 7.214, 17.195], [6.307, 0.419, 22.807], [3.581, 3.914, 22.61], [1.053, 3.917, 22.805], [4.834, 7.417, 24.194], [6.488, 1.894, 17.177], [7.422, 9.168, 23.1], [2.169, 2.168, 23.092], [7.737, 9.1, 21.003], [5.98, 2.167, 24.621], [5.495, 3.954, 18.984], [7.326, 5.78, 17.095], [10.31, 5.652, 20.798], [4.834, 0.416, 24.193], [10.086, 3.916, 24.199], [1.177, 2.176, 19.398], [2.49, 3.908, 19.2], [1.056, 7.416, 22.807], [6.307, 7.418, 22.809], [4.003, 4.01, 20.493], [4.834, 3.916, 24.194], [5.981, 5.666, 24.622], [9.684, 6.232, 15.706], [6.337, 9.258, 19.452], [1.467, 5.375, 17.343], [7.421, 2.168, 23.099], [3.539, 2.165, 24.563], [3.541, 5.668, 24.564], [0.734, 5.666, 24.619], [10.086, 7.416, 24.199], [4.854, 5.878, 20.428], [8.978, 7.276, 20.486], [3.583, 7.412, 22.608], [2.383, 2.039, 20.99], [10.161, 9.068, 20.108], [8.831, 3.915, 22.617], [7.421, 5.668, 23.101], [5.98, 9.169, 24.621], [3.678, 0.384, 20.476], [7.553, 3.803, 15.466], [1.978, 9.265, 16.382], [1.137, 5.549, 19.301], [4.884, 6.869, 13.766], [8.739, 0.998, 15.9], [8.271, 2.76, 16.668], [8.748, 9.739, 15.289], [4.755, 9.434, 16.408], [5.937, 5.544, 15.097], [7.671, 9.923, 13.721], [7.528, 7.586, 18.939], [3.593, 7.761, 17.02], [4.879, 2.149, 20.664], [10.13, 3.477, 16.322], [4.917, 7.812, 18.762], [2.212, 7.612, 18.828], [7.631, 0.33, 19.13], [10.333, 0.726, 18.715], [9.862, 9.028, 17.02], [0.056, 3.937, 19.064], [4.968, 0.795, 16.387], [0.962, 4.689, 13.909], [2.372, 5.816, 20.854], [3.456, 1.599, 16.592], [0.538, 5.02, 15.745], [4.76, 5.983, 16.889], [1.537, 8.492, 14.749]]}, "structure_after_r2SCAN": {"cell_angstrom": [10.5, 10.5, 30.0], "elements": "O O O Si O O Si O O Si Si Si O O Si Si O Si O Si O Si Si Si O O Si O Si O O O Si Si O O Si O O Si O O Si O O O O O O O O O O Si O Si Si O O Si O O O O O O O O Si O O O O Hf Hf O O O O O O O O Hf Hf O O Hf O O O Hf O O O O Hf Hf O O O O Hf O Hf O O O Hf O Hf Hf O O O O O Hf Hf Hf O O O Hf Hf O O Hf O Hf O O O Hf O Hf O O O O Hf O Hf O O Nb O O Nb Nb O Lu O O Lu O O O O O O O O Nb O O O Nb O Nb", "tags": "01101111001111000100001000001101110101111011110100001100111001111000101021211221222121121211111111222211122221221211122112212211122222112112221111111111111111111111111111", "positions_angstrom": [[9.99, 1.163, 5.575], [6.738, 0.195, 11.288], [2.741, 8.648, 13.167], [6.334, 0.602, 7.365], [10.41, 7.928, 9.425], [7.58, 5.419, 12.579], [8.059, 3.885, 12.084], [0.707, 9.129, 11.519], [8.33, 4.993, 8.068], [7.31, 4.896, 9.332], [10.364, 1.614, 9.405], [3.625, 7.736, 9.541], [8.704, 9.383, 10.494], [0.517, 2.823, 10.218], [10.016, 8.405, 7.956], [2.273, 7.023, 7.185], [2.165, 5.665, 6.287], [7.758, 6.728, 11.603], [5.89, 4.426, 8.651], [10.462, 2.546, 6.364], [2.137, 4.033, 8.357], [7.879, 7.685, 6.142], [3.003, 2.023, 11.774], [8.198, 4.75, 6.451], [9.816, 9.944, 7.455], [5.176, 10.099, 6.813], [4.969, 8.501, 7.035], [7.59, 0.715, 6.347], [5.574, 2.574, 13.455], [7.246, 6.326, 10.11], [8.616, 7.689, 7.58], [5.719, 1.321, 14.481], [0.79, 3.974, 12.389], [9.921, 8.405, 10.861], [2.608, 6.528, 8.71], [7.855, 3.878, 10.461], [9.007, 10.452, 6.13], [1.745, 2.656, 12.622], [3.11, 2.868, 10.385], [7.81, 0.16, 10.097], [2.609, 0.478, 11.48], [3.49, 7.952, 6.591], [4.19, 8.011, 12.67], [9.342, 7.143, 11.682], [8.861, 1.375, 9.931], [5.044, 3.914, 14.121], [8.546, 9.016, 5.378], [9.653, 3.702, 12.406], [6.987, 0.029, 8.73], [0.841, 7.789, 7.234], [8.214, 6.169, 5.608], [1.482, 3.083, 6.004], [4.042, 7.422, 11.096], [6.593, 9.563, 12.447], [6.249, 7.796, 6.297], [5.566, 3.624, 7.252], [1.838, 3.744, 9.906], [6.947, 8.003, 12.099], [0.791, 0.309, 9.558], [2.477, 4.132, 6.772], [10.492, 2.224, 7.947], [7.04, 2.808, 12.699], [5.025, 9.417, 12.718], [2.674, 9.055, 9.642], [4.46, 2.059, 12.394], [5.664, 2.043, 7.565], [4.088, 3.887, 6.624], [4.992, 8.235, 8.624], [1.745, 9.989, 10.571], [6.736, 4.058, 6.204], [1.433, 4.818, 11.098], [9.41, 3.754, 6.021], [3.567, 0.577, 22.245], [9.104, 0.533, 20.09], [2.155, 5.834, 22.73], [1.747, 7.058, 15.074], [2.417, 9.374, 20.632], [8.776, 2.335, 24.21], [8.777, 9.331, 24.211], [10.218, 9.347, 14.074], [1.04, 0.584, 22.445], [6.291, 4.085, 22.445], [0.718, 9.335, 24.257], [5.922, 6.055, 18.263], [10.071, 0.583, 23.837], [7.541, 8.768, 15.926], [10.032, 6.933, 18.348], [2.156, 9.334, 22.73], [2.28, 0.572, 18.612], [8.776, 5.835, 24.212], [8.113, 3.462, 18.295], [9.009, 4.057, 20.132], [7.656, 2.398, 20.591], [10.202, 2.297, 20.452], [7.735, 5.738, 20.433], [5.098, 0.544, 18.455], [3.602, 7.749, 20.116], [6.388, 2.268, 18.931], [8.819, 7.578, 22.253], [3.526, 9.332, 24.203], [8.819, 0.579, 22.254], [0.717, 2.335, 24.258], [0.862, 9.605, 18.142], [4.95, 9.399, 20.492], [8.674, 7.378, 16.887], [6.292, 0.586, 22.445], [3.566, 4.081, 22.247], [1.038, 4.084, 22.442], [4.819, 7.584, 23.832], [6.484, 2.105, 16.87], [7.407, 9.335, 22.738], [2.154, 2.335, 22.73], [7.71, 9.273, 20.639], [5.965, 2.334, 24.258], [5.482, 4.106, 18.687], [7.31, 5.924, 16.786], [10.299, 5.828, 20.48], [4.818, 0.583, 23.83], [10.071, 4.083, 23.836], [1.156, 2.352, 19.047], [2.478, 4.085, 18.848], [1.041, 7.583, 22.444], [6.292, 7.585, 22.447], [3.982, 4.15, 20.147], [4.819, 4.084, 23.831], [5.966, 5.834, 24.259], [9.613, 6.435, 15.362], [6.323, 9.41, 19.078], [1.481, 5.572, 17.037], [7.406, 2.335, 22.737], [3.524, 2.332, 24.2], [3.526, 5.835, 24.202], [0.719, 5.833, 24.257], [10.071, 7.583, 23.836], [4.826, 6.031, 20.114], [8.97, 7.453, 20.146], [3.568, 7.58, 22.245], [2.385, 2.233, 20.626], [10.141, 9.221, 19.774], [8.816, 4.082, 22.254], [7.406, 5.835, 22.739], [5.966, 9.336, 24.258], [3.668, 0.559, 20.119], [7.558, 3.964, 15.112], [1.977, 9.465, 16.147], [1.126, 5.718, 18.982], [4.74, 6.964, 13.737], [8.797, 1.233, 15.661], [8.243, 2.968, 16.373], [8.739, 9.959, 15.134], [4.712, 9.516, 16.137], [5.905, 5.572, 14.88], [7.635, 10.017, 13.598], [7.507, 7.728, 18.633], [3.564, 7.806, 16.656], [4.877, 2.287, 20.329], [10.093, 3.707, 16.07], [4.9, 7.945, 18.424], [2.19, 7.747, 18.496], [7.619, 0.488, 18.766], [10.33, 0.878, 18.386], [9.905, 9.165, 16.723], [0.046, 4.112, 18.733], [4.945, 0.869, 16.192], [1.063, 4.848, 13.73], [2.356, 5.982, 20.516], [3.432, 1.689, 16.235], [0.494, 5.24, 15.483], [4.728, 6.028, 16.657], [1.457, 8.74, 14.525]]}, "run_times": ["melt and quench of 2 cells with the learned potential PET-MAD, 64 runs (170 atoms): 2,197 to 5,024 s each on 4 vCPUs (AMD EPYC, Intel Xeon).", "r²SCAN relaxation, 128 runs (170 atoms): 110 to 1,292 s each on 16 vCPUs (AMD EPYC, Intel Xeon).", "HSE06 single point, 4 runs (170 atoms): 473 to 808 s each on 16 vCPUs (AMD EPYC, Intel Xeon)."]}